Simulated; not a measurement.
{"formula": "BaSi2O5", "space_group": "Pnma", "property": "band gap under pressure", "method": {"name": "r²SCAN, from cells of slightly less and more volume with the shape and atoms relaxed, at 0 K", "program": "dft", "known_error": "In our tests of r²SCAN on nine mostly stiff crystals without moments, the gap's dE/d ln V was on average 1.0 eV from the measured one and its dE/dP 7 meV per GPa, though a soft crystal's error per GPa can be many times that."}, "notes": ["The remaining notes are on the crystal's structure and ground state.", "A crystal with this formula and space group has been made, but this one began from another, predicted structure, and needn't have the same arrangement of atoms.", "The gap in r²SCAN is typically 20 to 30% too narrow, by our tests."], "caution": "The crystal's structure or ground state is in some doubt; see the notes after the results.", "values": {"gap_slope_with_pressure_meV_per_GPa": 114, "gap_slope_with_log_volume_eV": -4.24, "least_direct_gap_slope_with_log_volume_eV": -4.12, "hydrostatic_bulk_modulus_GPa": 37.3}, "structure": {"cell": {"a": 5.115, "b": 7.469, "c": 13.249}, "sites": [["Ba", "4c", 0.1933, 0.25, 0.038], ["Si", "8d", 0.1892, 0.0391, 0.3019], ["O", "4c", 0.1532, 0.25, 0.2696], ["O", "8d", 0.1041, 0.0425, 0.7187], ["O", "8d", 0.2186, 0.5205, 0.9154]], "relaxed_in": "r²SCAN", "starting_structure": "a calculated one from the Alexandria database"}, "ground_state": {"method": "r²SCAN", "program": "dft", "energy_above_hull_meV_per_atom": 94, "band_gap_eV": 5.53, "magnetic_order": "none"}, "notes_on_the_results": {"notes": ["With 2% less and more volume (steps of 0.02 in ln V), and the shape and atoms relaxed, the pressure changes by +0.80 and −0.69 GPa, which is a bulk modulus of 37.3 GPa. Each 1% of volume changes a by 0.21%, b by 0.46% and c by 0.34%.", "The r²SCAN gap changes by +82 meV when squeezed and by −87 meV when stretched, so dE/d ln V is −4.24 eV and dE/dP is 113.6 meV per GPa.", "The least direct gap changes by +79 meV when squeezed and by −86 meV when stretched, so its dE/d ln V is −4.12 eV and its dE/dP is 110.5 meV per GPa.", "The remaining notes are on the crystal's structure and ground state.", "The crystal lies 94 meV per atom above another structure of this formula, a measured one (COD 9000082) in space group Pnma too but with its atoms arranged differently."]}, "run_times": {"this_property": ["r²SCAN relaxation in a fixed cell, 8 runs (32 atoms, 80 k-points): from 20 s (3 steps) to 38 s (6 steps) on 16 vCPUs (AMD EPYC), summing to 3.9 min.", "r²SCAN single point with band energies, 3 runs (32 atoms, 24 k-points, bands at 26 k-points): 10 to 15 s each on 16 vCPUs (AMD EPYC), summing to 38 s.", "Together these used 73 vCPU-minutes."]}}